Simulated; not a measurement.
{"formula": "RhGa2Al", "space_group": "Cmcm", "property": "plasma frequency and Fermi velocity", "method": {"name": "r²SCAN", "program": "The DFT code and BoltzTraP2 26.3.1", "known_error": "In our tests on 28 metals, its plasma frequencies missed the measured ones by 13% in the median and were mostly too high, most of all in the magnets Fe and FeSn, at 1.7 and 2.6 times the measured."}, "notes": ["BoltzTraP2 interpolated the bands from 736 irreducible k-points. The sums over the Fermi surface are at 300 K, without spin–orbit coupling. The plasma frequency is Drude's, unscreened. All electrons are taken to have one mean free path λ, which isn't calculated. Correlations that make electrons heavier are left out."], "values": {"plasma_frequency_eV": 4.53, "rms_fermi_velocity_1e5_m_per_s": 6.58, "resistivity_times_mean_free_path_1e-16_ohm_m2": 16.9, "lowest_plasma_frequency_eV": 3.71, "highest_plasma_frequency_eV": 4.94, "resistivity_times_mean_free_path_along_best_axis_1e-16_ohm_m2": 14.9, "resistivity_times_mean_free_path_along_worst_axis_1e-16_ohm_m2": 20.3}, "structure": {"cell": {"a": 3.128, "b": 9.219, "c": 8.386}, "sites": [["Rh", "4c", 0, 0.2371, 0.25], ["Ga", "8f", 0, 0.3655, 0.5345], ["Al", "4c", 0, 0.9572, 0.25]], "relaxed_in": "r²SCAN", "starting_structure": "a calculated one from the Alexandria database"}, "ground_state": {"method": "r²SCAN", "program": "dft", "energy_above_hull_meV_per_atom": 69, "magnetic_order": "none"}, "notes_on_the_results": {"notes": ["The plasma frequency is 4.94 eV along c, 4.82 along b and 3.71 along a, with a root mean square of 4.53. On their own k-mesh, these sums have 0.27 states per eV and atom at the Fermi level.", "The resistivity times λ is 14.9 × 10⁻¹⁶ Ω m² along c, 16.2 along b and 20.3 along a, with a harmonic mean of 16.9."]}, "run_times": {"this_property": ["r²SCAN single point with band energies (8 atoms, 432 k-points, bands at 120 k-points): 15 s on 4 vCPUs (AMD EPYC).", "r²SCAN single point with band energies, 4 runs (8 atoms, 432 k-points): from 7 s (bands at 306 k-points) to 13 s (bands at 320 k-points) on 16 vCPUs, summing to 43 s.", "BoltzTraP2, band interpolation and Boltzmann transport, 3 runs (8 atoms, 4 bands): from 7 s (120 irreducible k-points) to 8 s (736 irreducible k-points) on 4 vCPUs (Intel Xeon), summing to 22 s.", "Together these used 14 vCPU-minutes."]}}